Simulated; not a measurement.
{"step": "CHCHCCO* → CHCHC* + CO*", "face": "Ir(100)", "about": "Part of a network of reactions for the thermal atomic layer deposition of Ir on itself. The slab was cut from the crystal at rev-vdW-DF2's lattice (a = 3.859 Å), and is 7.7 Å thick, with its lowest 60% of atoms held. In rev-vdW-DF2 its surface energy is 22% above that of the lowest face that was tried, (111). In rev-vdW-DF2's tests of this slab with Cl, CO and an adatom, a finer k-mesh than the energies' moved an energy of adsorption by up to 0.009 eV (0.5%), a wider cell (where the site was the same) by 0.02 eV (0.9%), and more held layers by 0.06 eV (3.3%), where the percentages are of those energies' mean size. This face is as it was cut. A real clean Ir(100) takes on a denser, nearly hexagonal top layer, which many adsorbates undo, and which wasn't calculated.", "method": "Plane-wave PAW DFT in our DFT code. rev-vdW-DF2 made the structures and vibrations, from starts that learned potentials proposed, and r²SCAN+rVV10, optB88-vdW and RPBE are single points on those structures. optB88-vdW is close kin to rev-vdW-DF2, so their agreement shows little, and RPBE has no dispersion, so it binds large fragments too weakly. A star marks what is adsorbed. Each fragment is alone in its cell on a clean face, where a film that grows is crowded and rough. Energies are electronic, with no zero-point energy unless they say so. The slab is Ir80, with its lowest 48 atoms held, in a cell of 1.19 nm² by 25 Å, with a dipole correction. Its k-mesh is 2×2 shifted for structures and 3×3 shifted for energies, which are extrapolated from a Gaussian smearing of 0.2 eV. Each energy had a search for lower electronic states. rev-vdW-DF2's also tested for a magnet, and the other methods have spin only where it found one. Wavenumbers are with the slab held still, so by the reduced mass the stretch of a bond to one of its atoms is too low, by up to about half where that atom is much the lighter. Reactants and products are each at their lowest found, and apart, from runs that aren't among those timed here. Atoms count as bonded within 1.22 times the sum of their covalent radii plus 0.1 Å, and hollows of different stacking aren't told apart.", "search": "The learned potential PET-MAD began 18 scans and 40 guesses with the bonds half made, and refined the lowest, which it also tried at 24 other places. Another learned potential climbed from 32 copies of the lowest tops. DFT tried 2 of the lowest paths, and a lower one may exist. Moves between sites and conformers are taken to be faster than the step. One calculator jumped between all these structures, which is the likely cause of any warning on its trajectory's energy.", "known_errors": ["Against 15 barriers of small molecules on Ru, Rh, Ir and NiAl, derived from measurements (three are those of functionals that match molecular beams, one of them RPBE), the mean absolute error was 0.41 eV (46% of the mean size) in rev-vdW-DF2, 0.50 (55%) in r²SCAN+rVV10, 0.35 (39%) in optB88-vdW and 0.16 (18%) in RPBE. On average rev-vdW-DF2 put the 7 from the gas 0.56 eV (77%) too low, the 5 splittings on the surface 0.29 eV (31%) too low and the 3 recombinations 0.28 eV (22%) too high. In rev-vdW-DF2, 29 differences between them of over 0.2 eV (0.87 on average) were 58% off, and 86% had the right sign. So rev-vdW-DF2 missed our pass mark (0.2 eV and 25%, with differences under 50% off and 85% right in sign). RPBE met it. Trends between faces are barely tested. No measured case had a halogen, a precursor or a large ligand, or was on Mo or a silicide.", "A random 162 steps were searched again on PET-MAD alone, about three times as hard and from another seed. In rev-vdW-DF2 its top was over 0.1 eV lower (about 14% of a typical barrier) in 24, and that much higher in 11. Only 10 of the lower ones were converged saddles that lead to the products, and those were at most 0.5 eV lower.", "As a test of the program alone, VASP made r²SCAN+rVV10 single points on the same structures for 1099 steps of smaller fragments without spin. Its barriers differed from our DFT code's by a mean 0.004 eV (0.6% of their mean size), and by at most 0.03."], "outcome": "The top is a saddle that was converged on DFT's forces, with a negative curvature along its mode. DFT relaxations from its two sides gave the structures before and after it. Those could stop at 0.05 eV/Å, so either may be a shelf and no true minimum.", "top_above_the_reactants_eV": {"rev-vdW-DF2": 0.45, "r²SCAN+rVV10": 0.41, "optB88-vdW": 0.44, "RPBE": 0.45, "range": "0.04 eV, 9% of their mean size (0.04 eV without RPBE)"}, "reaction_energy_eV": {"rev-vdW-DF2": -0.62, "r²SCAN+rVV10": -0.75, "optB88-vdW": -0.68, "RPBE": -0.78, "range": "0.16 eV, 23% of their mean size (0.13 eV without RPBE)", "signs": "agree"}, "rates": {"about": "By transition-state theory, at kT/h over the highest in free energy of the top and the two sides, with no tunnelling, diffusion or count of equivalent paths. Where two fragments meet, a constant is per site, and is to be multiplied by both coverages. The adsorbate's atoms vibrate harmonically on a rigid slab, with imaginary modes and those under 50 cm⁻¹ raised to that, which understates the entropy of what is loosely bound.", "°C": [200, 300, 400], "forward": {"rev-vdW-DF2_zero_point_change_to_the_top_eV": -0.05, "rev-vdW-DF2_prefactor_over_the_top_at_300_°C_per_s": "1.4e+13", "log10_rate_constant_per_s": {"rev-vdW-DF2": [8.8, 9.7, 10.2], "r²SCAN+rVV10": [9.2, 10.0, 10.5], "optB88-vdW": [9.0, 9.8, 10.3], "RPBE": [8.9, 9.7, 10.2], "range": [0.4, 0.3, 0.3], "range_without_RPBE": [0.4, 0.3, 0.3]}}, "backward": {"rev-vdW-DF2_zero_point_change_to_the_top_eV": -0.04, "rev-vdW-DF2_prefactor_over_the_top_at_300_°C_per_s": "2.1e+12", "log10_rate_constant_per_s": {"rev-vdW-DF2": [1.3, 3.3, 4.6], "r²SCAN+rVV10": [0.3, 2.4, 3.9], "optB88-vdW": [0.8, 2.9, 4.3], "RPBE": [-0.3, 1.9, 3.5], "range": [1.6, 1.4, 1.1], "range_without_RPBE": [1.0, 0.9, 0.7]}}}, "in_rev-vdW-DF2": {"apart": {"CHCHCCO*": "C to 2 Ir (×2); C to 1 Ir (×2)", "CHCHC*": "C to 2 Ir (×2); C to 1 Ir", "CO*": "C to 1 Ir"}, "along_the_path": {"before": {"eV_against_the_top_on_the_structures_mesh": -0.45, "parting_C5–C6_Å": 1.5, "bonded": "C to 2 Ir (×2); C to 1 Ir (×2)"}, "top": {"eV_against_the_top_on_the_structures_mesh": 0.0, "parting_C5–C6_Å": 1.94, "bonded": "C to 2 Ir (×2); C to 1 Ir (×2)"}, "after": {"eV_against_the_top_on_the_structures_mesh": -1.06, "parting_C5–C6_Å": 3.69, "bonded": "C to 2 Ir (×2); C to 1 Ir (×2)"}}, "at_the_top": {"bonds_to_the_slab_Å": {"C1–Ir(s)": [2.08, 2.11], "C3–Ir(s)": [2.42], "C5–Ir(s)": [1.95, 2.04], "C6–Ir(s)": [2.01]}, "own_bonds_Å": {"C1–H2": 1.1, "C1–C3": 1.46, "C3–H4": 1.1, "C3–C5": 1.42, "C6–O7": 1.19}, "bader_charge_e": -0.64, "bader_charges_e": {"C1": -0.24, "H2": 0.07, "C3": -0.04, "H4": 0.09, "C5": -0.31, "C6": 0.86, "O7": -1.06}, "work_function_eV": {"clean": 5.81, "with_it": 5.63}, "d_band_centre_of_the_bonded_atoms_when_clean_eV": -2.02, "largest_move_of_a_slab_atom_Å": 0.17, "wavenumbers_cm-1": "504i 57 151 248 267 330 363 408 473 524 588 627 763 856 997 1137 1162 1299 1757 3003 3035", "structure_Å": "C1 0.00 0.00 1.63; H2 -0.02 -0.77 2.42; C3 -0.47 1.33 2.03; H4 -1.14 1.42 2.90; C5 0.09 2.48 1.42; C6 -0.80 4.17 1.78; O7 -0.96 4.30 2.95; Ir(s) 1.38 -0.28 0.09; Ir(s) -1.35 -0.34 0.05; Ir(s) -1.47 2.40 0.10; Ir(s) 1.50 2.47 0.07; Ir(s) -1.29 5.14 0.09"}}, "run_times": ["a search for a fragment's poses with the learned potential PET-MAD (87 atoms): 653 s on 16 vCPUs (AMD EPYC).", "a search for a step's saddles with the learned potential PET-MAD (87 atoms): 610 s on 16 vCPUs (AMD EPYC).", "rev-vdW-DF2 search for a saddle and its ends in our DFT code, with the learned potential PET-MAD choosing the steps (87 atoms): 1,448 s on 16 vCPUs (Intel Xeon).", "rev-vdW-DF2 relaxation of a slab in our DFT code (80 atoms): 58 s on 16 vCPUs (Intel Xeon).", "rev-vdW-DF2 single point on a slab in our DFT code, with a search for lower electronic states, 3 runs (80 to 87 atoms): 29 to 641 s each on 16 vCPUs (AMD EPYC).", "r²SCAN+rVV10 single point on a slab in our DFT code, with a search for lower electronic states, 2 runs (80 to 87 atoms): 193 to 295 s each on 16 vCPUs (AMD EPYC).", "optB88-vdW single point on a slab in our DFT code, with a search for lower electronic states, 2 runs (80 to 87 atoms): 49 to 67 s each on 16 vCPUs (AMD EPYC).", "RPBE single point on a slab in our DFT code, with a search for lower electronic states, 2 runs (80 to 87 atoms): 56 to 82 s each on 16 vCPUs (AMD EPYC).", "searches for saddles and their ends with a learned potential, and not DFT (87 atoms): 12 s on one shared H100.", "rev-vdW-DF2 force constants of an adsorbate by finite differences in our DFT code, 2 runs (87 atoms): 515 to 1,317 s each on 16 vCPUs (AMD EPYC, Intel Xeon)."]}